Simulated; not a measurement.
{"formula": "PdPt3Ag2", "space_group": "P-3m1", "property": "electric field gradients and quadrupole couplings", "method": {"name": "r²SCAN", "program": "dft", "known_error": "In our tests on 74 crystals, none a known magnet or with a U, 83 quadrupole couplings lay typically 10% from the measured ones, but small ones can be far off, and in four salts with nearly degenerate d orbitals Fe's Mössbauer splittings were mostly 1.6 to 3 times too large."}, "notes": ["Spin–orbit coupling is left out, which can move the gradients at and beside Pt. In our tests it moved some heavy elements' by next to nothing, and Bi's in Bi₂Se₃ by over half.", "The gradients are those of the magnetic state, whose order, uneven filling of the orbitals or slight distortion can give a site a gradient or an asymmetry that the structure's symmetry forbids."], "caution": "Some of these results are doubtful; see the notes after them.", "structure": {"cell": {"a": 2.774, "c": 14.154}, "sites": [["Pd", "1a", 0, 0, 0], ["Pt", "1b", 0, 0, 0.5], ["Pt", "2d", "1/3", "2/3", 0.1626], ["Ag", "2d", "1/3", "2/3", 0.6691]], "relaxed_in": "r²SCAN", "starting_structure": "a calculated one from the Open Quantum Materials Database"}, "values": {"sites": null}, "ground_state": {"method": "r²SCAN", "program": "dft", "energy_above_hull_meV_per_atom": 10, "magnetic_order": "ferromagnetic", "kind_of_order_is_decided_in_this_method": false}, "notes_on_the_results": {"notes": ["The gradients are for atoms at rest. Vzz is the tensor's principal value of largest size, in 10²¹ V/m², and η its asymmetry. A site's number counts its element's sites in the structure's order. None is given as a value, since a gradient at Pt didn't settle.", "The gradient at Pt1 didn't settle, since its Vzz of about −0.06 changes by 0.20 on a coarser mesh of k-points.", "At Pt2, Vzz = −5.87 along c and η = 0.", "By Löwdin's projections, Pt2's d orbitals hold 9.02 electrons, and dxy + dx²−y² − (dxz + dyz)/2 − dz² is −0.28, with z along the axis of Vzz. These counts move charge from anions to cations, so they compare only between sites with like neighbours, and to about 0.03 electron. A positive imbalance makes Vzz more positive, but uneven p orbitals, which aren't counted, often outweigh it.", "Vzz at other sites: Pd −0.44, Ag −4.72.", "At another element's site that isn't called unsure, a coarser mesh of k-points may change the gradient by up to a quarter, or by 0.04 × 10²¹ V/m² where it is small.", "The remaining notes are on the crystal's structure and ground state.", "The magnetic order is undecided, since the lowest states are too close to rank with confidence. DFT often gives a metal weak moments that the real one lacks, so this one's may not be real."]}, "run_times": {"this_property": ["r²SCAN single point with electric field gradients, 2 runs (6 atoms, spin-polarised, 800 eV cutoff): 54 s (2,304 k-points) and 86 s (4,500 k-points) on 16 vCPUs (AMD EPYC).", "r²SCAN single point (6 atoms, 1,200 k-points, spin-polarised): 78 s on 4 vCPUs (AMD EPYC).", "Together these used 43 vCPU-minutes."]}}